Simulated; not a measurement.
{"formula": "Sc2Au2Sn", "space_group": "P4/mbm", "property": "phonon spectrum", "method": {"name": "harmonic phonons by finite displacements in r²SCAN", "program": "Our DFT code for the forces and phonopy 4.13 for the interpolation, with our own scripts for the force constants and sums", "known_error": "In our tests of r²SCAN, 11 of 136 crystals with a measured structure had an imaginary mode, and in 7 crystals whose lowest mode was at 20i to 73i cm⁻¹, VASP's lay within 9 cm⁻¹ of it."}, "notes": ["The force constants are from frozen waves at 7 distinct wavevectors, on a superlattice that is at least 14 Å across.", "The electrons are smeared by 0.15 eV, which weakens any anomaly that comes from the Fermi surface.", "The zone's boundary is listed only where a wave doubles the cell.", "In a metal an imaginary mode can depend on the functional: in our test on a compound without moments, one of about 70i cm⁻¹ in r²SCAN was a real 75 in PBEsol.", "The k-points can move a metal's low modes far: in our tests a denser mesh raised one by half in one metal, and made a large imaginary one real in another.", "The dispersion's lines are in the reciprocal axes of the conventional cell, and run from Γ up to the wave that doubles the primitive cell. A point with * is interpolated, which is least sure for the lowest branches, and can make a real mode imaginary.", "A negative frequency is an imaginary one.", "The values leave out spin–orbit coupling.", "The remaining notes are on the crystal's structure and ground state.", "A real form can lie above another if it is made at high pressure or temperature. DFT can also misrank two forms, as r²SCAN puts rutile above anatase, and hcp Co above bcc."], "caution": "Some of these results are doubtful; see the notes after them.", "values": {"has_imaginary_modes": true, "most_imaginary_frequency_cm-1": -55, "most_imaginary_at": "R", "highest_frequency_cm-1": 247, "optical_frequencies_at_gamma_cm-1": [58, 60, 61, 64, 64, 69, 72, 72, 79, 97, 97, 112, 122, 122, 141, 142, 145, 156, 156, 171, 171, 180, 180, 209, 209, 223, 247], "frequencies_at_zone_boundary_cm-1": {"R": [-55, -55, 36, 36, 64, 64, 76, 76, 77, 77, 83, 83, 107, 107, 111, 111, 123, 123, 131, 131, 135, 135, 204, 204, 222, 222, 228, 228, 240, 240], "Z": [-55, -51, -51, 60, 61, 72, 72, 79, 79, 86, 87, 88, 102, 102, 118, 118, 118, 118, 120, 132, 136, 148, 205, 205, 226, 227, 232, 232, 232, 246], "A": [-43, -43, 24, 24, 65, 65, 71, 71, 76, 76, 87, 87, 98, 98, 113, 113, 121, 121, 131, 131, 142, 142, 202, 202, 220, 220, 223, 223, 243, 243], "X": [45, 45, 45, 45, 58, 58, 60, 60, 73, 73, 74, 74, 93, 93, 106, 106, 130, 130, 147, 147, 155, 155, 175, 175, 178, 178, 212, 212, 233, 233], "M": [46, 46, 47, 47, 56, 56, 58, 58, 67, 67, 89, 89, 93, 93, 102, 102, 130, 130, 144, 144, 159, 159, 177, 177, 178, 178, 214, 214, 232, 232]}, "dispersion_cm-1": {"(ζ, 0, 0)": {"ζ = 0": [0, 0, 0, 58, 60, 61, 64, 64, 69, 72, 72, 79, 97, 97, 112, 122, 122, 141, 142, 145, 156, 156, 171, 171, 180, 180, 209, 209, 223, 247], "ζ = 1/4*": [24, 25, 42, 57, 57, 60, 61, 64, 67, 67, 76, 78, 94, 98, 112, 112, 123, 138, 142, 149, 154, 157, 172, 173, 180, 180, 210, 210, 225, 243], "ζ = 1/2": [45, 45, 45, 45, 58, 58, 60, 60, 73, 73, 74, 74, 93, 93, 106, 106, 130, 130, 147, 147, 155, 155, 175, 175, 178, 178, 212, 212, 233, 233]}, "(ζ, ζ, 0)": {"ζ = 0": [0, 0, 0, 58, 60, 61, 64, 64, 69, 72, 72, 79, 97, 97, 112, 122, 122, 141, 142, 145, 156, 156, 171, 171, 180, 180, 209, 209, 223, 247], "ζ = 1/4*": [28, 34, 53, 57, 59, 59, 60, 62, 62, 66, 76, 78, 95, 99, 108, 110, 124, 136, 141, 150, 153, 158, 174, 174, 179, 179, 211, 211, 227, 240], "ζ = 1/2": [46, 46, 47, 47, 56, 56, 58, 58, 67, 67, 89, 89, 93, 93, 102, 102, 130, 130, 144, 144, 159, 159, 177, 177, 178, 178, 214, 214, 232, 232]}, "(0, 0, ζ)": {"ζ = 0": [0, 0, 0, 58, 60, 61, 64, 64, 69, 72, 72, 79, 97, 97, 112, 122, 122, 141, 142, 145, 156, 156, 171, 171, 180, 180, 209, 209, 223, 247], "ζ = 1/4*": [38, 38, 52, 52, 56, 62, 64, 70, 74, 80, 81, 81, 99, 99, 114, 114, 126, 128, 138, 142, 142, 145, 204, 204, 209, 209, 212, 212, 227, 236], "ζ = 1/2": [-55, -51, -51, 60, 61, 72, 72, 79, 79, 86, 87, 88, 102, 102, 118, 118, 118, 118, 120, 132, 136, 148, 205, 205, 226, 227, 232, 232, 232, 246]}}, "density_of_states": {"bin_width_cm-1": 20, "percent_of_modes": [1, 3, 9, 19, 10, 9, 11, 9, 2, 4, 10, 10, 1], "percent_imaginary": 2.5}, "mean_frequency_cm-1": null, "zero_point_energy_meV_per_atom": null, "vibrational_entropy_J_per_K_mol_atoms": null, "isochoric_heat_capacity_J_per_K_mol_atoms": null}, "structure": {"cell": {"a": 7.608, "c": 3.516}, "sites": [["Sc", "4g", 0.1671, 0.6671, 0], ["Au", "4h", 0.3701, 0.8701, 0.5], ["Sn", "2b", 0, 0, 0.5]], "relaxed_in": "r²SCAN", "starting_structure": "a calculated one from the Materials Project"}, "ground_state": {"method": "r²SCAN", "program": "our DFT code", "energy_above_hull_meV_per_atom": 50, "magnetic_order": "none"}, "notes_on_the_results": {"notes": ["The imaginary modes weren't calculated again with more k-points, although too few can make one where the bands are steep.", "There are imaginary modes at 3 of the 7 wavevectors that were calculated. The lowest calculated mode is 55i cm⁻¹ at R. It has 80% of its kinetic energy on Au and 19% on Sc, and moves the atoms mostly along c. So the crystal, as calculated, would distort at 0 K, unless zero-point motion prevents it. Heat can make such a structure stable, which harmonic phonons can't show.", "The sums over the modes don't count as values, since they need every mode to be real. With every imaginary mode, which is 2.5% of all, taken as a real one of the same size, the sums over the zone give a mean frequency of 123 cm⁻¹, a zero-point energy of 22.8 meV per atom, and at 298 K an entropy of 42.4 and a heat capacity of 24.1 J/(K·mol of atoms). The lowest gap in the spectrum runs from 159 to 171 cm⁻¹.", "The remaining notes are on the crystal's structure and ground state.", "Another structure of this formula, one from the Materials Project in space group P4_2/mnm, lies 17 meV per atom below the crystal."]}, "run_times": {"this_property": ["Our DFT code, r²SCAN single point (10 atoms, 512 k-points): 44 s on 4 vCPUs (Intel Xeon).", "Our DFT code, r²SCAN single point, 33 runs: from 22 s (10 atoms, 512 k-points) to 8.6 min (40 atoms, 128 k-points) on 16 vCPUs, summing to 67 min.", "phonopy, phonon spectrum and thermal properties from given force constants (10 atoms): 1 s on 4 vCPUs (AMD EPYC).", "phonopy, phonon density of states from given force constants (10 atoms): 2 s on 4 vCPUs (AMD EPYC).", "phonopy, phonon dispersion from given force constants (10 atoms): 2 s on 4 vCPUs (AMD EPYC).", "Together these used 18 vCPU-hours."]}}